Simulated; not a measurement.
{"property": "capture of carriers at a defect's level", "host": "α-Al₂O₃", "formula": "Al2O3", "space_group": "R-3c", "defect": "Hf on a site of Al next to a vacancy of O", "symbol": "Hf_Al–v_O", "level": "(-1/-2)", "method": "Every value is calculated by DFT, and not measured, in our plane-wave PAW DFT code. Each is under its method's name: the screened hybrid HSE06; DD-r²SCAN, which is r²SCAN with a share of 1/ε∞ = 0.322 of unscreened exact exchange; the middle-range hybrid HISS; or plain r²SCAN, whose gap is too narrow. The cell has 190 sites, on r²SCAN's lattice, with one mean-value k-point and smooth cutoffs centred on 510 eV (HSE06 and HISS) and 540 eV (DD-r²SCAN and r²SCAN). Each charge's start came from a search of many sites, shapes and spins in r²SCAN and HSE06, on an earlier build. HSE06 relaxed those starts. To find two states that a downhill path joins, one charge's structure is then given the other charge and relaxed. Each method relaxed both states at those spins, and followed each along the line through the minima, with closed shells kept unpolarised. Lower electronic states were searched for at both minima's structures, and not at the other points. The points take a looser SCF tolerance than the default, which moved a test's energy by under 0.2 meV. Where the carrier leaves its orbital on the defect, the difference of the two curves is extended as a straight line. Levels have Kumagai and Oba's correction (Phys. Rev. B 89, 195205), and count from that method's own band edges. The ions beyond the cell are added, as a second vibration that a point charge displaces, to the relaxation energies, Huang–Rhys factors, light, barriers and cross-sections. Cross-sections follow Alkauskas, Yan and Van de Walle (Phys. Rev. B 90, 075202), on each method's anharmonic curves. All take HSE06's electron–phonon coupling with the bands within 26 meV of the edge, uncorrected for the cell's charge, and a point charge's Sommerfeld factor at HSE06's harmonic mean mass. That analysis is by our own code. There is no spin–orbit coupling, dispersion term, vibrational entropy or narrowing of the gap by vibrations.", "lab_check": {"result": "This kind missed most of the marks that were set before it was compared with measurements. Only its levels passed. The figures are HSE06's, mostly for Si, Ge and GaN, and no gate oxide or silicon nitride was checked.", "levels": "Passed in HSE06 and DD-r²SCAN, and missed in the other two. 55 of 57 were found, and missed by 0.13 eV on average (10% of the gap), and by up to 0.67. DD-r²SCAN's missed by 0.13, HISS's by 0.18 and r²SCAN's by 0.28. Differences within a host missed by 0.14 eV, which is 90% of their mean size, though those over 0.2 eV had the right sign in 93% of pairs. The only three in oxides (Ga₂O₃ and ZnO) were all about 0.4 eV too shallow (34 to 71% of their depth). HSE06's gaps of GaN and AlN are 8% too narrow, and the other hybrids' 5 to 16% too wide. Oxides' gaps may be further off.", "relaxation_energies": "Missed. 20 were too large by 0.17 eV on average (53% of the measured mean), as an offset and not a factor, and the other hybrids' were larger still. In GaN about 0.07 eV of that comes from how the measured ones are defined. Changes within a host were good to 28%, and those over 0.1 eV had the right sign in 96% of pairs. Ten phonon energies were 37% too low, largely as they leave out the ions beyond the cell.", "light": "Missed. All 16 energies were too low, by 0.45 eV on average (17%; DD-r²SCAN's missed by 12% and HISS's by 11%) and by up to 1.3 in ZnO, though changes over 0.2 eV within a host all had the right sign. Ten widths in GaN were within 11% on average, but their order was unreliable.", "cross_sections": "Missed badly. 30 of 44 got a value. The 16 that release under three times their relaxation energy were off by a median factor of 10, and by up to 10⁵. The other 14 were off by a median factor of about 6,000, and by up to 10¹⁰ or more, nearly all too low, as were all 7 at attractive centres.", "barriers": "Missed. The cross-sections' own had a value for only 11, which missed by 0.02 eV on average, or as much as their size. Of the 16 classical barriers on the curves, 8 were under 0.1 eV, and the rest were 0.12 to 2.3 eV. So a high barrier or a small cross-section here doesn't show that the real capture is slow."}, "known_error": "A random sample, of 69 levels of 25 defects, was repeated in HSE06 in a cell about twice as large, at one k-point. In gaps over 2 eV the levels moved by 0.3% of the gap on average, the relaxation energies by 1.5% of their mean and the barriers by 5% of theirs. In narrower gaps those were 1.3%, 7% and 27%, the last mostly in a few cases. Cross-sections typically moved under twofold, but at worst by over 10⁵ (in Ge). By the later, fuller set of those repeats, about one in nine distances between the minima, and one in seven Huang–Rhys factors, moved by 10% or more. Searching 26 crossings in all coordinates changed their barriers by about 20% of their mean, and lowered 5 by over 0.1 eV. In a small cell, VASP's HSE06 repeated 172 sums of the two relaxation energies to 0.3% of their mean in the wider gaps, and to 0.5% in the narrower. In one more it ended in another electronic state, and was 55% higher. A barrier that rests on an extended curve is rough. Searching 61 defects again, with three times the random moves, found a lower state at 7 of their 183 stable charges (4%).", "definitions": "Q is the mass-weighted distance along the straight line from the higher charge's minimum (x = 0) to the lower's (x = 1). A charge's relaxation energy is its energy at the other's structure above its own minimum. Its phonon energy is from the cell's curvature along Q about that minimum, and its Huang–Rhys factor counts the phonons in its relaxation. A barrier on the curves is the least classical energy at which the two states meet, with the carrier at its band's edge. Tunnelling or a crossing off the line can make a real activation energy far lower, and a repulsive centre's field adds to it. Marcus's is (released − λ)²/4λ, for the mean relaxation energy λ, where the two are within twofold. A capture is inverted if it releases more than the final charge's relaxation energy. Light's energies are vertical ones, between the level and that band's edge. They're given where they lie in the gap and both charges keep the carrier on the defect, and don't show that it glows. A width is at half height, for a Gaussian. It takes one vibration along the line for all those in the cell, and so is narrower than they would give wherever soft and stiff ones both take part. A cross-section is for direct capture by many phonons alone, into one final structure, and is the coefficient over √(3kT/m), with the density-of-states mass. It leaves out capture through excited or hydrogen-like states, other vibrations, Auger capture and light, so a real one can be far larger. The carrier is taken to be in its band, though many oxides trap holes by themselves. A host's atom between the sites, with an empty site beside it, has sometimes just swung aside by about 1 Å, with its bonds whole. A small v is a vacancy.", "notes_with_values_in_HSE06_unless_they_name_another_method": ["Some of these results are doubtful; see the notes after them."], "band_gap_eV": {"HSE06": 8.11, "DD-r²SCAN": 10.15, "HISS": 9.45, "r²SCAN": 7.15}, "level_above_valence_band_eV": {"HSE06": 7.33, "DD-r²SCAN": 8.58, "HISS": 8.12, "r²SCAN": 6.6}, "distance_between_the_minima_u½Å": {"HSE06": 1.5, "DD-r²SCAN": 1.53, "HISS": 1.55, "r²SCAN": 1.45}, "longest_move_of_an_atom_Å": {"HSE06": 0.14, "DD-r²SCAN": 0.14, "HISS": 0.15, "r²SCAN": 0.14}, "part_of_each_relaxation_energy_from_ions_beyond_the_cell_eV": 0.39, "states": [{"charge": -1, "net_spin_μB": 2, "structure_in_HSE06": "One Hf lies 0.40 Å from a 6-fold site of Al, with 5 O at 2.09 to 2.40 Å and 1 Al at 2.65 Å. A 4-fold site of O is empty, 1.46 Å from the Hf.", "relaxation_energy_eV": {"HSE06": 1.17, "DD-r²SCAN": 1.22, "HISS": 1.23, "r²SCAN": 1.14}, "phonon_energy_meV": {"HSE06": 54, "DD-r²SCAN": 54, "HISS": 54, "r²SCAN": 54}, "Huang_Rhys_factor": {"HSE06": 18.0, "DD-r²SCAN": 19.0, "HISS": 19.0, "r²SCAN": 17.0}}, {"charge": -2, "net_spin_μB": 1, "structure_in_HSE06": "One Hf lies 0.45 Å from a 6-fold site of Al, with 5 O at 2.12 to 2.46 Å and 2 Al at 2.57 to 2.68 Å. A 4-fold site of O is empty, 1.41 Å from the Hf.", "relaxation_energy_eV": {"HSE06": 1.14, "DD-r²SCAN": 1.2, "HISS": 1.21, "r²SCAN": 1.11}, "phonon_energy_meV": {"HSE06": 54, "DD-r²SCAN": 54, "HISS": 54, "r²SCAN": 54}, "Huang_Rhys_factor": {"HSE06": 18.0, "DD-r²SCAN": 19.0, "HISS": 19.0, "r²SCAN": 17.0}}], "electron_capture": {"reaction": "Hf_Al–v_O(-1) + e⁻ → Hf_Al–v_O(-2)", "centre": "repulsive", "energy_released_eV": {"HSE06": 0.79, "DD-r²SCAN": 1.57, "HISS": 1.33, "r²SCAN": 0.55}, "barrier_on_the_curves_eV": {"HSE06": 0.03, "DD-r²SCAN": 0.03, "HISS": 0.0, "r²SCAN": 0.07}, "Marcus's_barrier_eV": {"HSE06": 0.03, "DD-r²SCAN": 0.03, "HISS": 0.0, "r²SCAN": 0.08}, "emitted_light_eV": {"DD-r²SCAN": 0.37, "HISS": 0.12}, "absorbed_light_that_frees_the_carrier_eV": {"HSE06": 1.96, "DD-r²SCAN": 2.79, "HISS": 2.56, "r²SCAN": 1.69}, "direct_multiphonon_cross_section_at_300_K_cm²": {"HSE06": 3.8e-20, "DD-r²SCAN": 5.6e-20, "HISS": 9.1e-20, "r²SCAN": 8.6e-21}, "its_range_among_the_hybrids_in_decades": 0.4, "in_HSE06": {"coupling_eV_per_u½Å": 0.0019, "coupling_taken_at": "Hf_Al–v_O(-2)", "Sommerfeld_factor_at_300_K": 0.011, "coefficient_at_300_K_cm³_per_s": 7.2e-13, "cross_section_cm²": {"150 K": 1e-20, "450 K": 6.6e-20}, "its_activation_energy_near_300_K_eV": 0.04}}, "hole_capture": {"reaction": "Hf_Al–v_O(-2) + h⁺ → Hf_Al–v_O(-1)", "centre": "attractive", "energy_released_eV": {"HSE06": 7.33, "DD-r²SCAN": 8.58, "HISS": 8.12, "r²SCAN": 6.6}, "barrier_on_the_curves_eV": {"HSE06": "over 2.5", "DD-r²SCAN": "over 2.5", "HISS": "over 2.5", "r²SCAN": "over 2.5"}, "Marcus's_barrier_eV": {"HSE06": "over 2.5", "DD-r²SCAN": "over 2.5", "HISS": "over 2.5", "r²SCAN": "over 2.5"}, "emitted_light_eV": {"HSE06": 6.16, "DD-r²SCAN": 7.36, "HISS": 6.89, "r²SCAN": 5.46}, "its_width_at_0_K_eV": {"HSE06": 0.68, "DD-r²SCAN": 0.7, "HISS": 0.7, "r²SCAN": 0.68}, "absorbed_light_that_frees_the_carrier_eV": {"DD-r²SCAN": 9.78, "HISS": 9.33}, "doubts_on_the_cross_section": "In HSE06 the capture releases over three times its relaxation energy, where one vibration gives far too little, and other routes usually take over. An attractive centre often captures much faster through its hydrogen-like states.", "direct_multiphonon_cross_section_at_300_K_cm²": {"HSE06": "under 1e-24", "DD-r²SCAN": "under 1e-24", "HISS": "under 1e-24", "r²SCAN": "under 1e-24"}, "in_HSE06": {"coupling_eV_per_u½Å": 0.016, "coupling_taken_at": "Hf_Al–v_O(-1)", "Sommerfeld_factor_at_300_K": 31.0}}, "agreement_between_methods": {"the_level_lies": {"in the gap's upper half": "HSE06, DD-r²SCAN, HISS and r²SCAN"}, "the_lower_barrier_on_the_curves_is": {"the electron's": "HSE06, DD-r²SCAN, HISS and r²SCAN"}, "the_electron's_capture_is": {"not inverted": "HSE06 and r²SCAN", "inverted": "DD-r²SCAN and HISS"}, "the_hole's_capture_is": {"inverted": "HSE06, DD-r²SCAN, HISS and r²SCAN"}, "range_of_λ_among_the_hybrids_as_percent_of_its_mean": 5}, "atoms_in_HSE06": {"orbital_that_takes_the_carrier": "By Löwdin's projections at x = 0.5 and one k-point, which can make like atoms differ, it has 50% on Hf1 (mostly d), 14% on Al1 (mostly s) and 12% on Al3 (mostly p), and 1% on the half of the atoms that is furthest from the defect.", "bonds_and_near_distances_that_change_most_Å_from_-1_to_-2": ["Al2–Hf1 3.018 → 2.893", "O6–Al3 2.069 → 2.184", "O8–Al1 2.079 → 2.188", "Al1–Hf1 2.780 → 2.679", "Al1–O7 2.022 → 2.104", "Al3–Hf1 2.647 → 2.567", "O9–Al2 1.931 → 2.010", "Al1–O10 2.088 → 2.159", "O2–Hf1 2.102 → 2.163"], "shortest_distances_between_a_vacancy's_neighbours_Å": ["Al–Al 2.63 → 2.55 (2.65 in the perfect crystal)", "Al–Hf 2.65 → 2.57 (2.79 in the perfect crystal)", "Al–Al 2.66 → 2.64 (2.79 in the perfect crystal)", "Al–Hf 2.78 → 2.68 (3.22 in the perfect crystal)", "Al–Hf 3.02 → 2.89 (3.50 in the perfect crystal)", "Al–Al 3.43 → 3.39 (3.50 in the perfect crystal)"], "columns": "atom | place at x = 0, in Å from the defect's middle | move to x = 1, in Å | moments at x = 0 and 1, in μB | Bader charges likewise", "nearest_atoms": ["Hf1 | 0.36 -0.56 0.30 | -0.04 0.04 0.00 | 0.99 0.47 | 1.39 0.92", "Al1 | 0.52 1.86 -1.05 | 0.04 -0.04 0.07 | 0.17 0.07 | 1.80 1.57", "Al2 | -1.74 0.54 -1.57 | 0.04 -0.01 0.08 | 0.10 0.09 | 2.10 2.18", "Al3 | -1.88 0.62 1.06 | 0.02 -0.01 0.00 | 0.16 0.05 | 2.44 2.32", "O1 | -0.27 -2.44 -0.36 | 0.00 0.01 0.00 | 0.03 0.02 | -1.66 -1.67", "O2 | 2.36 -0.66 -0.36 | 0.01 0.02 -0.01 | 0.03 0.00 | -1.65 -1.67", "O3 | -0.98 -0.79 1.97 | -0.01 -0.03 0.06 | 0.05 0.01 | -1.67 -1.68", "O4 | 1.34 0.51 1.93 | 0.01 0.00 0.01 | 0.03 0.03 | -1.67 -1.68", "O5 | 1.28 -2.10 1.90 | 0.00 0.00 0.01 | 0.01 0.00 | -1.69 -1.69", "O6 | -2.62 -0.75 -0.31 | -0.11 -0.06 -0.06 | 0.06 0.01 | -1.76 -1.75", "O7 | -0.90 1.94 -2.50 | 0.00 -0.01 -0.01 | 0.00 0.00 | -1.75 -1.75", "O8 | 1.34 0.66 -2.54 | 0.07 -0.01 -0.09 | 0.04 0.01 | -1.74 -1.75", "O9 | -3.45 0.67 -2.45 | 0.00 0.01 0.00 | 0.00 0.00 | -1.72 -1.72", "O10 | 1.29 3.19 -2.47 | 0.01 0.00 -0.01 | 0.00 0.00 | -1.72 -1.72"]}, "curves_in_HSE06": {"columns": "x | Q in u½Å | the cell's energy in eV above its own minimum, of Hf_Al–v_O(-1) | of Hf_Al–v_O(-2). Brackets mark a point that the curve leaves out, as one charge's electrons are changing their state there or before it, and a dash one that wasn't obtained.", "points": ["-1.83 | -2.75 | 2.594 | –", "-1.34 | -2.01 | 1.398 | –", "-0.88 | -1.31 | 0.599 | (2.203)", "-0.42 | -0.63 | 0.140 | 1.493", "0.00 | 0.00 | 0.000 | 0.750", "0.25 | 0.37 | 0.048 | 0.425", "0.50 | 0.75 | 0.194 | 0.190", "0.75 | 1.12 | 0.436 | 0.048", "1.00 | 1.50 | 0.775 | 0.000", "1.43 | 2.14 | 1.580 | 0.142", "1.88 | 2.81 | 2.729 | 0.602", "2.34 | 3.50 | 4.213 | 1.401", "2.82 | 4.22 | 6.103 | 2.600"]}, "host_crystal": {"primitive_cell_Å": ["-4.7596 0.0000 0.0000", "2.3798 -4.1219 0.0000", "-2.3798 1.3740 4.3321"], "supercell_matrix": [[-2, -3, -1], [0, 2, -1], [3, 0, -1]], "nearest_image_Å": 12.7, "means_over_directions_in_r²SCAN": {"optical_permittivity": 3.1, "static_permittivity": 10.1, "mean_longitudinal_optical_phonon_meV": 108}, "masses_of_one_band_and_valley_in_HSE06": {"electron": {"density_of_states": 0.38, "harmonic_mean": 0.38}, "hole": {"density_of_states": 2.1, "harmonic_mean": 0.9}}}, "notes_on_the_results": {"notes_with_values_in_HSE06_unless_they_name_another_method": ["In the search for starts Hf_Al–v_O(-1) had another spin within 0.1 eV, so its spin is undecided.", "This Hf_Al–v_O(-2) lies 0.07 eV above the lowest that was found at that charge, and so is metastable. The level between the two charges' lowest states is at 7.26 eV from the valence band's edge."]}, "run_times": ["HSE06 relaxation and search for lower electronic states in our DFT code, 4 runs (189 atoms): 22 to 31 s each on one H100.", "HSE06 in our DFT code: both charges' relaxations, the points of both curves, and the searches for lower electronic states (189 atoms): 207 s on one H100.", "HSE06 relaxation of the perfect supercell, and band edges in the primitive cell, in our DFT code (190 atoms): 22 s on one H200.", "HSE06 electron–phonon couplings with the band edges in our DFT code (189 atoms): 134 s on one H100.", "DD-r²SCAN in our DFT code: both charges' relaxations, the points of both curves, and the searches for lower electronic states (189 atoms): 323 s on one H100.", "DD-r²SCAN relaxation of the perfect supercell, and band edges in the primitive cell, in our DFT code (190 atoms): 14 s on one H200.", "HISS in our DFT code: both charges' relaxations, the points of both curves, and the searches for lower electronic states (189 atoms): 264 s on one H100.", "HISS relaxation of the perfect supercell, and band edges in the primitive cell, in our DFT code (190 atoms): 28 s on one H200.", "r²SCAN in our DFT code: both charges' relaxations, the points of both curves, and the searches for lower electronic states (189 atoms): 999 s on 32 vCPUs (AMD EPYC 9755).", "r²SCAN relaxation of the perfect supercell, and band edges in the primitive cell, in our DFT code (190 atoms): 12 s on 32 vCPUs (AMD EPYC)."]}